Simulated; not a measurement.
{"material": "amorphous AlN", "defect": "interstitial Ti", "method": "These results are calculated by density functional theory, in the hybrid HSE06 unless a key names another functional. The film is modelled by 6 periodic cells, with no surface, which were chosen from 12 for a low energy and a wide gap. First the learned potential PET-MAD-S 1.6 quenched them from the melt at about 100 K/ps, with springs to keep hot anions from pairing. r²SCAN then aged each by keeping whichever of over 100 local disturbances lowered it, and r²SCAN+rVV10 relaxed it to zero stress. Plain r²SCAN then relaxed its atoms once more. Each site is a random hollow of a cell. The film only relaxes about the defect, and isn't melted or annealed with it, so an impurity that was there during growth may be bonded otherwise. The search can move the defect by a bond or more, and to another place at each charge. Our plane-wave PAW DFT code relaxed each charge at fixed volume and spin, first in r²SCAN (500 eV) from distorted starts and from the neighbouring charges' structures, and then in HSE06 (450 eV) from the best of those, at the k-point (¼, ¼, ¼), with Γ too for the band edges. Spin–orbit coupling and zero-point motion are left out. Charged cells have Kumagai and Oba's correction, and vertical levels that of Gake et al., both in our own code, with the film's dielectric constants from perturbation theory in r²SCAN, at Γ in one to three of its cells.", "known_error": "In our tests, mostly on vacancies, H and main-group guests in oxides and nitrides, a site's thermodynamic level in HSE06 moved by 0.05 eV in VASP at the same structures (root mean square), by 0.2 in a cell four times as large, and by 0.2 with 60% more starts, which moved a mean of six sites by 0.1. Most hardly moved, and a few by 1 eV or more. Those starts moved HSE06's vertical levels by 0.4 eV, and formation energies in both HSE06 and r²SCAN by 0.2, apart from two sites in Si₃N₄. Where we compared them, HSE06's gaps of such cells lay from about 1.5 eV under measured ones (SiO₂ and AlN) to about 1 over (Nb₂O₅), so whether a level near an edge is in a real film's gap isn't settled.", "check_against_measurements": "We found no measured level of an identified defect in an amorphous nitride. In HSE06, eleven vertical levels in amorphous oxides were 0.9 eV from measured absorption, photoemission and detrapping energies (root mean square), which misses our bar of 0.6, though an absorption also has the attraction that these leave out. The error in a change was 1.2 eV, against 2.1 for predicting none. HSE06's thermodynamic levels in two silicate glasses failed against redox potentials in melts: under 80% of pairs were in order, and changes were worse than predicting none. A melt compensates each charge and these cells don't, and the errors follow the defect's charge, by about 1 eV for each unit.", "definitions": "A level is the Fermi level at which two relaxed charges are equal in energy, whatever barrier lies between them. A vertical level keeps the atoms of its first charge, and has no attraction between electron and hole. Each method's edges are its own highest filled and lowest empty levels of the same cell with nothing added. They can be tail states, and they and the film's own traps can lie on the miscoordinated atoms that a fast quench leaves. U is the level at which a charge gains an electron less that at which it loses one. It is given only at sites where every carrier is on or beside the defect, and the spin on the Ti changes in both steps with no bond between anions made or broken, so its mean needn't be the difference of the mean levels. A carrier counts as spread if under about half of it lies in a sphere of 15 atoms' volume. So small a cell can't hold a shallow, hydrogen-like state. A state with no unpaired electron is spin-restricted. Each method has its own state of each charge, which is the lowest that it found, except that one with a spread carrier has to be 0.7 eV lower to count, and one with a carrier trapped elsewhere 0.5 eV. Charges that weren't tried can be lower, as the film itself can trap further carriers. A bond is any contact within 0.45 Å of the covalent radii's sum that no third atom bridges at over 80°. Formation energies have the Fermi level at the method's own valence edge, and exchange atoms with ω-Ti. They leave out what the glass itself gained, where undoing the defect shows a gain. If the Ti held all the change, its formal valence would be the charge. An atom's spin or share is that in its Voronoi cell.", "charges_tried": ["+3", "+2", "+1", "0"], "charges_left_out_as_too_large_for_the_cell": ["+4"], "site": "1 of 6", "place_angstrom": [1.01, 6.81, 10.29], "the_host_cells_atoms_by_number_of_bonds_in_r2scan": {"Al": {"3": 3, "4": 49, "5": 2}, "N": {"3": 2, "4": 51, "5": 1}}, "structure_before_relaxing_made_from_the_r2scan_host": {"lattice_angstrom": [[10.972, -0.127, -0.09], [-0.129, 10.337, -0.141], [-0.092, -0.14, 10.443]], "positions_angstrom": {"Al1": [5.47, 5.63, 4.34], "Al2": [7.01, 1.34, 4.86], "Al3": [6.74, 2.03, 1.72], "Al4": [10.19, 6.32, 4.29], "Al5": [3.84, 8.6, 9.27], "Al6": [10.75, 4.83, 9.37], "Al7": [0.8, 8.57, 9.4], "Al8": [9.38, 4.44, 1.67], "Al9": [1.65, 6.93, 5.14], "Al10": [2.84, 5.23, 2.66], "Al11": [7.05, 6.81, 0.55], "Al12": [7.99, 4.62, 7.83], "Al13": [0.64, 9.15, 3.95], "Al14": [5.4, 4.92, 1.94], "Al15": [9.89, 7.21, 7.39], "Al16": [7.62, 1.52, 7.86], "Al17": [5.3, 0.27, 7.46], "Al18": [8.82, 9.22, 3.79], "Al19": [3.38, 9.88, 4.87], "Al20": [5.1, 5.78, 8.97], "Al21": [0.51, 3.76, 3.93], "Al22": [2.85, 6.71, 0.05], "Al23": [0.71, 2.56, 0.64], "Al24": [5.67, 0.58, 10.02], "Al25": [2.01, 1.23, 3.03], "Al26": [10.78, 9.93, 0.9], "Al27": [3.81, 2.55, 0.87], "Al28": [4.61, 7.52, 6.63], "Al29": [10.83, 4.55, 6.49], "Al30": [7.0, 8.49, 8.48], "Al31": [8.34, 4.03, 4.35], "Al32": [1.98, 2.13, 6.27], "Al33": [9.34, 7.15, -0.18], "Al34": [4.79, 7.89, 2.25], "Al35": [5.08, 0.34, 2.57], "Al36": [6.36, 3.67, 9.68], "Al37": [7.57, 9.3, 1.2], "Al38": [2.52, 3.76, 8.76], "Al39": [2.58, 9.75, 1.14], "Al40": [0.64, 7.19, 1.79], "Al41": [4.37, 2.76, 3.86], "Al42": [7.81, 6.54, 2.83], "Al43": [3.14, 4.66, 5.68], "Al44": [10.6, 0.41, 8.47], "Al45": [9.1, 2.41, 10.29], "Al46": [0.74, 9.64, 6.51], "Al47": [8.67, 9.6, 6.28], "Al48": [2.26, 6.15, 7.94], "Al49": [7.73, 6.75, 5.73], "Al50": [2.4, 0.83, 9.16], "Al51": [5.85, 8.85, 4.79], "Al52": [9.99, 1.54, 5.62], "Al53": [9.47, 1.6, 2.7], "Al54": [5.18, 3.38, 6.76], "N55": [8.71, 6.1, 1.23], "N56": [3.77, 8.3, 0.71], "N57": [3.51, 0.99, 1.84], "N58": [4.13, 0.13, 9.01], "N59": [1.88, 8.89, 5.3], "N60": [8.19, 7.98, 7.05], "N61": [5.94, 7.04, 5.39], "N62": [6.19, 1.79, 6.59], "N63": [10.28, 0.98, 10.23], "N64": [6.8, 0.02, 8.61], "N65": [6.06, 4.54, 7.99], "N66": [1.33, 0.89, 7.56], "N67": [0.32, 3.02, 5.7], "N68": [9.24, 0.91, 7.22], "N69": [8.5, 4.9, 6.07], "N70": [7.76, 8.08, 10.09], "N71": [6.0, 5.39, 0.2], "N72": [1.4, 10.07, 10.19], "N73": [8.68, 7.36, 4.2], "N74": [1.93, 4.93, 4.28], "N75": [0.96, 4.72, 8.14], "N76": [0.52, 7.38, 3.55], "N77": [1.17, 9.91, 2.4], "N78": [2.24, 7.64, 8.94], "N79": [10.5, 3.85, 0.26], "N80": [7.4, 9.87, 4.85], "N81": [2.93, 1.44, 4.68], "N82": [0.0, 6.48, 6.11], "N83": [4.41, 6.22, 2.89], "N84": [2.27, 2.5, 10.09], "N85": [6.92, 4.95, 3.31], "N86": [10.84, 8.04, 0.34], "N87": [8.68, 2.14, 4.41], "N88": [3.38, 5.31, 9.24], "N89": [8.44, 2.71, 1.56], "N90": [4.63, 9.35, 6.15], "N91": [3.94, 3.73, 2.26], "N92": [9.92, 4.64, 3.47], "N93": [5.26, 7.59, 8.43], "N94": [9.4, 5.9, 8.72], "N95": [4.79, 4.11, 5.09], "N96": [5.9, 1.79, 3.42], "N97": [3.23, 3.27, 7.09], "N98": [8.01, 3.02, 8.94], "N99": [3.1, 6.41, 6.32], "N100": [10.26, 9.9, 5.0], "N101": [9.12, 10.03, 2.12], "N102": [0.51, 2.34, 2.6], "N103": [4.54, 9.26, 3.49], "N104": [6.39, 0.22, 1.23], "N105": [1.79, 5.93, 1.28], "N106": [6.67, 7.82, 2.07], "N107": [5.6, 2.51, 0.18], "N108": [10.71, 8.84, 7.85], "Ti109": [1.01, 6.81, 10.29]}}, "gap_in_hse06_ev": 3.72, "gap_in_r2scan_ev": 2.96, "levels": [{"charges": "+3/+2", "above_valence_edge_in_hse06_ev": 2.06, "below_conduction_edge_in_hse06_ev": 1.67, "above_valence_edge_in_r2scan_ev": 1.47}, {"charges": "+2/+1", "above_valence_edge_in_hse06_ev": 2.58, "below_conduction_edge_in_hse06_ev": 1.15, "above_valence_edge_in_r2scan_ev": 1.92}, {"charges": "+1/0", "above_valence_edge_in_hse06_ev": 2.73, "below_conduction_edge_in_hse06_ev": 0.99, "above_valence_edge_in_r2scan_ev": 2.1}], "vertical_levels": [{"from_charge": "+3", "to_charge": "+2", "above_valence_edge_in_hse06_ev": 2.93, "below_conduction_edge_in_hse06_ev": 0.79}, {"from_charge": "+2", "to_charge": "+3", "above_valence_edge_in_hse06_ev": 1.11, "below_conduction_edge_in_hse06_ev": 2.62}, {"from_charge": "+1", "to_charge": "+2", "above_valence_edge_in_hse06_ev": 1.6, "below_conduction_edge_in_hse06_ev": 2.12}], "u_by_charge_in_hse06_ev": {"+2": 0.52, "+1": 0.16}, "states_in_hse06": [{"charge": "+3", "unpaired_electrons": 1, "carriers": "on or beside the defect", "lowest_of_the_charges_tried_at_fermi_levels": "below 2.06 eV", "formation_energy_in_r2scan_ev": -2.78, "correction_included_in_hse06_ev": 2.36, "bonds_of_the_added_Ti": "N at 1.94, N at 2.00, N at 2.10, N at 2.17, N at 2.66 Å", "atoms_with_most_spin": [{"atom": "Ti109", "spin": 0.85}], "unpaired_electrons_tried_in_either_method": [1], "starts": {"HSE06": 1, "r²SCAN": 10}, "largest_force_ev_per_angstrom": 0.029, "relaxed_positions_of_atoms_that_moved_over_0.15_angstrom": {"Al6": [10.54, 4.7, 9.18], "Al10": [2.92, 5.33, 2.86], "Al23": [1.01, 1.56, 0.54], "Al26": [10.48, 9.75, 1.05], "Al40": [0.51, 7.12, 1.79], "Al50": [2.52, 0.82, 8.97], "Al53": [9.18, 1.52, 2.74], "N63": [10.21, 0.8, 10.24], "N72": [1.51, 10.17, 10.13], "N77": [1.05, 10.05, 2.33], "N102": [0.88, 2.56, 2.34], "Ti109": [1.4, 3.93, 11.46]}}, {"charge": "+2", "unpaired_electrons": 2, "carriers": "on or beside the defect", "lowest_of_the_charges_tried_at_fermi_levels": "above 2.06 eV and below 2.58 eV", "formation_energy_in_r2scan_ev": -1.31, "correction_included_in_hse06_ev": 1.25, "bonds_of_the_added_Ti": "N at 1.97, N at 2.04, N at 2.23, N at 2.57, N at 2.67 Å", "atoms_with_most_spin": [{"atom": "Ti109", "spin": 1.54}], "unpaired_electrons_tried_in_either_method": [0, 2], "starts": {"HSE06": 1, "r²SCAN": 21}, "largest_force_ev_per_angstrom": 0.048, "relaxed_positions_of_atoms_that_moved_over_0.15_angstrom": {"Al6": [10.6, 4.72, 9.2], "Al10": [2.92, 5.35, 2.89], "Al23": [0.93, 1.69, 0.5], "Al26": [10.54, 9.76, 1.04], "Al50": [2.49, 0.83, 9.02], "N63": [10.17, 0.81, 10.21], "N105": [1.91, 6.06, 1.43], "Ti109": [1.41, 4.05, 11.41]}}, {"charge": "+1", "unpaired_electrons": 1, "carriers": "on or beside the defect", "lowest_of_the_charges_tried_at_fermi_levels": "above 2.58 eV and below 2.73 eV", "formation_energy_in_r2scan_ev": 0.6, "correction_included_in_hse06_ev": 0.44, "bonds_of_the_added_Ti": "N at 1.95, N at 1.98, N at 2.28, Al at 2.45 Å", "atoms_with_most_spin": [{"atom": "Ti109", "spin": 0.97}], "other_minima": [{"uncorrected_energy_over_this_in_hse06_ev": 0.09, "unpaired_electrons": 3}], "unpaired_electrons_tried_in_either_method": [1, 3], "starts": {"HSE06": 3, "r²SCAN": 22}, "largest_force_ev_per_angstrom": 0.028, "relaxed_positions_of_atoms_that_moved_over_0.15_angstrom": {"Al10": [2.95, 5.35, 2.89], "Al22": [2.85, 6.87, 0.03], "Al23": [0.74, 2.0, 0.51], "Al26": [10.61, 9.85, 0.98], "Al40": [0.82, 7.54, 1.89], "N63": [10.1, 0.83, 10.19], "N72": [1.35, 10.28, 10.23], "N75": [0.95, 4.69, 7.93], "N77": [1.17, 9.75, 2.37], "N79": [10.62, 3.72, 0.22], "N102": [0.49, 2.2, 2.56], "N105": [2.01, 6.22, 1.52], "Ti109": [1.37, 4.39, 11.16]}}, {"charge": "0", "unpaired_electrons": 2, "carriers": "on or beside the defect", "lowest_of_the_charges_tried_at_fermi_levels": "above 2.73 eV", "formation_energy_in_r2scan_ev": 2.7, "bonds_of_the_added_Ti": "N at 1.93, N at 2.08, N at 2.43, Al at 2.52, N at 2.72 Å", "atoms_with_most_spin": [{"atom": "Ti109", "spin": 1.46}], "other_minima": [{"uncorrected_energy_over_this_in_hse06_ev": -0.35, "unpaired_electrons": 2, "carriers": "some trapped elsewhere in the film"}], "unpaired_electrons_tried_in_either_method": [0, 2, 4], "starts": {"HSE06": 2, "r²SCAN": 17}, "largest_force_ev_per_angstrom": 0.011, "relaxed_positions_of_atoms_that_moved_over_0.15_angstrom": {"Al8": [9.55, 4.42, 1.6], "Al10": [3.02, 5.35, 2.93], "Al23": [0.7, 1.98, 0.42], "Al26": [10.62, 9.8, 1.02], "Al40": [0.5, 6.92, 1.69], "N63": [10.07, 0.72, 10.2], "N72": [1.37, 10.27, 10.2], "N79": [10.59, 3.54, 0.06], "N83": [4.57, 6.27, 2.98], "N105": [2.15, 6.14, 1.53], "Ti109": [1.26, 4.33, 11.42]}}]}